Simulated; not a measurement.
{"material": "amorphous Al₆₅Ti₁₉Hf₁₆ oxide", "nominal_atomic_percent": {"Al": 24.3, "Hf": 5.98, "O": 62.62, "Ti": 7.1}, "how_its_cells_were_made": "The learned potential PET-MAD-S 1.6 cooled 6 melts of about 99 atoms (starting temperature 2700 to 3400 K) at 60 to 74 K/ps, with its pressure corrected to DFT's, to 45% of their starting temperature, and then to 300 K in a few ps. VASP, in r²SCAN+rVV10 without spin, then relaxed each glass's atoms and volume at 0 K. Springs kept the hot anions from pairing. So fast a quench leaves more disorder than a real glass has, and the composition may really crystallise or unmix.", "cells": 6, "density": {"method": "The volume that VASP's r²SCAN+rVV10 gave after the learned potential's quench.", "known_error": "It was 4% from the measured density (root mean square) in 45 oxide glasses and dense films.", "g_per_cm3": 4.67}, "thermal_conductivity": {"method": "Calculated by the harmonic theory of Allen and Feldman, in r²SCAN+rVV10 without spin, by our plane-wave PAW DFT code. That relaxed each cell's atoms again at its volume, to 0.003 eV/Å, and found its force constants by perturbation theory, at 500 eV and Γ. They were interpolated to 4×4×4 wavevectors, with the long-ranged forces of the Born charges. A mode's diffusivity sums its couplings to the others by the heat flux, and we gave that sum's delta function a Gaussian's standard deviation of 1.4 meV, which is four spacings of the lower half of the modes. The modes have Bose–Einstein statistics, and the structure is frozen at every temperature. Anharmonicity, the long free paths of sound waves, any electrons' heat and a film's interfaces are left out.", "known_error": "It usually reads low, and it failed its check on films. For about 55 bulk oxide glasses at room temperature, it gave a median 0.8 of the measured value, and 0.65 to 1.1 for eight in ten. About a quarter of those were measured as diffusivities, which we multiplied by our own heat capacities. For 19 oxide and nitride films the median was 0.8 too, but that range was 0.5 to 1.6, and it predicted the changes between one laboratory's films no better than assuming none. In–Zn and In–Ga–Zn oxides read 0.45 to 0.75, and no oxide of Hf or Zr could be checked. Other temperatures are nearly unchecked, and the cold values can be much lower still, as Si₃N₄'s was at 100 K.", "numerical_tests": "In tests on three to fourteen oxide cells each, other k-points, a higher cutoff or HSE06 moved the value at 300 K by under 2%. Twice the atoms moved Al₂O₃'s by 2%, and SiO₂'s by −1 ± 8%. VASP's force constants, with our own sum, agreed within 3% in two cells.", "at_300_k_w_per_m_k": 1.15, "its_standard_error_over_the_cells": 0.02, "by_cell_at_300_k_w_per_m_k": {"1": 1.14, "2": 1.22, "3": 1.13, "4": 1.11, "5": 1.11, "6": 1.18}, "thermal_diffusivity_at_300_k_mm2_per_s": 0.448, "by_temperature_w_per_m_k": {"100 K": 0.429, "150 K": 0.682, "200 K": 0.884, "250 K": 1.04, "300 K": 1.15, "400 K": 1.29, "500 K": 1.38, "600 K": 1.43}}, "minimum_thermal_conductivity": {"method": "Cahill and Pohl's formula, for comparison, with the speeds of sound from Voigt's averages of VASP's r²SCAN+rVV10 elastic constants. For those a learned potential proposed how the ions follow a strain.", "known_error": "For about 75 oxides and nitrides, the value at 300 K was a median 1.0 times the measured one, and 0.7 to 1.6 for eight in ten. Such cells' Young's moduli average about a fifth under the measured ones, so the speeds are probably a tenth low.", "longitudinal_and_transverse_speeds_km_per_s": [6.6, 3.62], "at_300_k_w_per_m_k": 1.3, "at_high_temperature_w_per_m_k": 1.6}, "thermodynamics": {"method": "Our harmonic sums over the same r²SCAN+rVV10 modes of our DFT code, at constant volume.", "known_error": "They weren't checked against measurements. They leave out anharmonicity, expansion, the glass transition and the configurational entropy.", "heat_capacity_j_per_g_k": {"100 K": 0.172, "150 K": 0.294, "200 K": 0.399, "250 K": 0.484, "300 K": 0.549, "400 K": 0.638, "500 K": 0.69, "600 K": 0.723}, "vibrational_entropy_at_300_k_j_per_k_and_mole_of_atoms": 14.8, "zero_point_energy_mev_per_atom": 84.0}, "vibrations": {"method": "Our sums over the same harmonic r²SCAN+rVV10 modes and Allen–Feldman diffusivities of our DFT code, with the cells pooled. A participation ratio is 1 where all atoms share a mode's energy equally.", "known_error": "They weren't checked against measurements. In four cells of various glasses, VASP's wavenumbers agreed within about 5 cm⁻¹ (root mean square). So small a cell describes the lowest band poorly, and overstates a localised mode's participation ratio.", "columns": ["per cent of the modes", "their mean diffusivity in mm²/s", "per cent of the conductivity at 300 K", "their mean participation ratio at Γ", "per cent of the infrared intensity at Γ, by the Born charges of every cell"], "by_wavenumber_per_cm": {"0 to 100": [4.0, 0.785, 10.2, 0.14, 0.5], "100 to 200": [12.0, 0.481, 18.1, 0.33, 2.8], "200 to 300": [14.8, 0.499, 21.6, 0.47, 7.5], "300 to 400": [14.9, 0.467, 18.3, 0.47, 14.3], "400 to 500": [13.5, 0.42, 12.9, 0.44, 16.9], "500 to 600": [12.9, 0.361, 8.9, 0.41, 22.0], "600 to 700": [10.4, 0.304, 4.9, 0.35, 15.7], "700 to 800": [8.5, 0.279, 3.0, 0.28, 10.6], "800 to 900": [6.4, 0.26, 1.6, 0.18, 6.7], "900 to 1000": [2.3, 0.206, 0.4, 0.09, 2.5], "1000 to 1100": [0.3, 0.057, 0.0, 0.02, 0.4]}}, "dielectric_response": {"method": "Perturbation theory in r²SCAN+rVV10 by our DFT code, on a shifted 2×2×2 mesh, with the ions' part from the harmonic modes at Γ. One soft mode can dominate that part in a cell, so these are medians over every cell.", "known_error": "These weren't themselves checked against measurements. In 356 oxide cells both constants were a median 2% above those of a method in VASP, whose static constant erred by about 25% against measured oxides. That one was 1.6 to 1.8 times too high for five of nine films with much La or Zr, and only 0.4 to 0.6 of the four highest measured constants, those of Nb₂O₅, SrTa₂O₆, LaLuO₃ and a bismuth borate.", "electronic_dielectric_constant": 3.65, "static_dielectric_constant": 13.4, "mean_born_charges_e": {"Al": 2.96, "Hf": 4.76, "O": -2.11, "Ti": 4.35}}, "run_times": ["r²SCAN+rVV10 relaxation, perturbation theory with a field and Allen–Feldman sums in our DFT code, 6 runs (99 atoms): 283 to 510 s each on 16 vCPUs (AMD EPYC)."]}